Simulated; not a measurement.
{"material": "amorphous Ge₁₅S₈₅", "nominal_atomic_percent": {"Ge": 15.0, "S": 85.0}, "how_its_cells_were_made": "A learned potential (a NEP) cooled 6 melts of about 100 atoms (starting temperature 1200 K) at 0.7 K/ps, under 0.3 GPa, and another, PET-MAD, annealed them. VASP, in r²SCAN+rVV10 without spin, then relaxed each glass's atoms and volume at 0 K. The melts were cooled under a load, which was chosen to bring six trial glasses near their measured densities. So fast a quench leaves more disorder than a real glass has, and the composition may really crystallise or unmix.", "cell": "Number 1 of 6. One cell's values scatter about the glass's.", "atoms_in_the_cell": {"Ge": 15, "S": 85}, "structure": {"method": "A learned potential's quench, last relaxed in r²SCAN+rVV10 by our DFT code.", "cubic_cell_side_angstrom": 13.888, "positions_angstrom": {"Ge": [[2.44, 10.08, 10.74], [3.28, 3.63, 8.99], [3.92, 5.09, 2.21], [3.69, 4.4, 5.55], [7.56, 0.25, 6.9], [13.0, 12.76, 5.22], [1.47, 8.81, 7.79], [12.93, 9.5, 4.04], [1.78, 11.71, 13.11], [10.77, 4.31, 9.48], [8.16, 12.11, 0.42], [11.99, 8.2, 1.61], [6.65, 2.58, 5.44], [4.71, 8.47, 8.77], [0.04, 4.37, 10.55]], "S": [[11.69, 3.26, 2.77], [1.31, 1.74, 11.47], [4.3, 10.51, 9.58], [10.39, 0.31, 13.03], [1.44, 4.26, 5.37], [12.97, 13.06, 7.46], [11.77, 12.1, 11.01], [1.33, 4.68, 8.74], [1.31, 8.31, 9.98], [8.33, 3.44, 2.75], [2.96, 13.47, 13.88], [7.79, 9.13, 9.6], [6.25, 12.48, 7.69], [7.05, 2.3, 7.63], [11.25, 10.09, 10.88], [3.75, 11.52, 5.65], [6.05, 12.15, 11.79], [1.45, 3.43, 3.48], [11.3, 10.07, 2.63], [4.18, 0.67, 10.2], [8.02, 10.16, 13.19], [11.8, 2.9, 8.03], [9.67, 13.61, 7.48], [13.8, 13.65, 0.89], [2.71, 9.69, 12.93], [9.86, 3.12, 11.17], [10.25, 6.6, 7.16], [10.69, 3.44, 6.33], [13.26, 2.25, 10.9], [11.81, 4.55, 13.51], [12.25, 5.81, 10.26], [3.39, 13.36, 4.68], [10.05, 13.21, 11.27], [1.69, 4.88, 2.04], [7.79, 7.45, 11.07], [1.93, 0.46, 5.73], [6.0, 10.4, 12.84], [1.41, 11.03, 7.78], [6.47, 8.24, 2.29], [13.84, 11.61, 0.51], [0.45, 11.17, 4.37], [5.47, 12.44, 2.56], [7.44, 11.93, 2.55], [5.11, 3.18, 1.9], [4.48, 6.41, 0.48], [4.39, 10.74, 2.03], [10.31, 12.75, 0.61], [6.36, 5.55, 0.19], [0.04, 7.62, 6.5], [12.26, 2.94, 0.82], [13.26, 11.21, 8.22], [6.83, 8.39, 8.0], [1.49, 2.91, 13.13], [11.3, 5.23, 5.72], [4.96, 9.22, 3.29], [5.53, 2.1, 10.7], [3.42, 1.43, 8.41], [7.83, 4.28, 4.57], [9.16, 5.34, 8.28], [9.94, 2.2, 3.03], [13.79, 7.8, 2.9], [10.85, 12.76, 4.51], [0.23, 0.69, 4.56], [6.77, 13.5, 13.22], [4.4, 6.02, 4.19], [1.78, 0.02, 1.66], [10.88, 9.12, 12.62], [12.24, 8.69, 6.04], [1.42, 4.83, 12.29], [4.26, 3.7, 11.02], [9.88, 4.43, 12.77], [7.37, 0.6, 4.71], [9.9, 12.03, 6.18], [9.35, 7.24, 3.45], [5.81, 3.61, 13.87], [1.48, 12.08, 10.92], [10.28, 6.73, 1.67], [5.75, 11.45, 5.96], [6.46, 6.21, 10.29], [4.5, 2.45, 4.87], [4.55, 4.84, 7.55], [4.55, 7.04, 10.52], [12.72, 8.38, 13.39], [3.41, 8.13, 6.97], [8.28, 8.94, 3.13]]}}, "density": {"method": "The volume that VASP's r²SCAN+rVV10 gave after the learned potential's quench.", "known_error": "It was about 4% under the measured density in 32 chalcogenide glasses and films.", "g_per_cm3": 2.36}, "thermal_conductivity": {"method": "Calculated by the harmonic theory of Allen and Feldman, in r²SCAN+rVV10 without spin, by our plane-wave PAW DFT code. That relaxed the cell's atoms again at its volume, to 0.003 eV/Å, and found its force constants by perturbation theory, at 300 eV and Γ. They were interpolated to 4×4×4 wavevectors, with the long-ranged forces of the Born charges. A mode's diffusivity sums its couplings to the others by the heat flux, and we gave that sum's delta function a Gaussian's standard deviation of 0.67 meV, which is four spacings of the lower half of the modes. The modes have Bose–Einstein statistics, and the structure is frozen at every temperature. Anharmonicity, the long free paths of sound waves, any electrons' heat and a film's interfaces are left out.", "known_error": "It usually reads low, and it failed its check on changes. For about 35 chalcogenide glasses and films at room temperature, it gave a median of about 0.75 of the measured value, and 0.6 to 1.15 for eight in ten. Most bulk selenides read about 0.7, as did Ge₂Sb₂Te₅, the best-measured film, while one laboratory's films and two Te-rich glasses mostly read high. It followed the changes among bulk Ge–Ga–Se glasses, but among like tellurides it did worse than assuming none. Other temperatures are unchecked, and many such glasses soften or crystallise below 600 K.", "at_300_k_w_per_m_k": 0.141, "along_x_y_and_z_at_300_k_w_per_m_k": [0.163, 0.107, 0.153], "by_temperature_w_per_m_k": {"100 K": 0.12, "150 K": 0.131, "200 K": 0.136, "250 K": 0.139, "300 K": 0.141, "400 K": 0.143, "500 K": 0.144, "600 K": 0.145}}, "dielectric_response": {"method": "Perturbation theory in r²SCAN+rVV10 by our DFT code, on one shifted k-point, with the ions' part from the harmonic modes at Γ. One soft mode can dominate that part in a cell.", "known_error": "These weren't checked against measurements, and defect levels in a quenched cell's gap can inflate them. In 99 chalcogenide cells the electronic constant was a median 6% above that of a method in VASP, and the static one 9%.", "electronic_dielectric_constant": 4.46, "static_dielectric_constant": 5.27, "mean_born_charges_e": {"Ge": 2.3, "S": -0.41}}, "run_times": ["r²SCAN+rVV10 relaxation, perturbation theory with a field and Allen–Feldman sums in our DFT code (100 atoms): 499 s on 16 vCPUs (AMD EPYC)."]}